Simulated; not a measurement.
{"film": "amorphous In–Sn oxide (In:Sn = 1:1)", "defect": "one H in an oxygen vacancy", "series": "Single H atoms in oxygen vacancies in amorphous In–Sn oxide (In:Sn = 1:1), from site to site", "method": "Plane-wave PAW DFT in our DFT code, at the one k-point (¼, ¼, ¼) and at the film's own fixed lattice. r²SCAN found the structures, with the middle of a smooth cutoff at 330 eV in the searches and then at 540 eV. HSE06, DD-PBE0 and HISS are single points at those structures, at 510 eV. DD-PBE0 has 1/ε∞ = 0.252 of exact exchange, by the film's calculated ε∞, and HISS is a double range-separated hybrid. An even number of electrons was relaxed without spin, and then tested for a lower magnetic state in r²SCAN, but in the hybrids only at saddles with a narrow gap. \"HSE06, relaxed\" is no single point, but has each structure converged again in HSE06. At each charge DFT relaxed starting structures about the site, and for a full shell that stayed there a learned potential proposed more. The lowest form at the site was taken, which needn't be the lowest in the cell. Where hops were searched, it then settled, step by step, into any lower minimum that it reaches with its electrons kept, either over less than 0.2 eV or, if that minimum is no hop away, by a way no higher than its lowest hop. Values are for the settled form unless they say otherwise. Only forms with the H on metal were searched, and a hydroxyl beside trapped electrons may lie lower, as one did by 1.1 eV in r²SCAN in a cell of amorphous SnO₂. Further electrons count as the defect's if a metal within 4.2 Å of the H has a good share of them, so their trap may be a new bond beside it. Some starts at −1 moved metals, an O or the H by 1 to 3 Å to make room for one, and how fast such a form arises is unknown. The learned potential followed up only the first round of those starts, and only where that gave a new or lower form. A formation energy has the Fermi level at the conduction edge, counts O from ½O₂ and H from ½H₂ at rest, and has Kumagai and Oba's correction for a charge's images. A level (q/q′) is the Fermi level at which those charges tie. Levels are counted from the same method's conduction edge in the perfect cell, with its atoms at rest, so a negative one is in the gap and a positive one in the band. That edge is at Γ, from a 2×2×2 mesh. Electrons that spread over more than a quarter of the atoms are the band's, and give no value. Atoms' shares and charges, lengths and harmonic wavenumbers are r²SCAN's. A free energy adds the ideal gas and three modes for each atom that comes or goes, and no other change in the film's vibrations or edges. To see whether the glass itself had relaxed, each full shell's form was undone, with any missing O put back in the best of up to 25 holes. A form one hop away wasn't, and may include such a gain. It's the end of one of the lowest few hops, and others may end lower. A metal counts as bonded to O and to H within 2.65 and 2.45 Å for In and 2.6 and 2.35 Å for Sn. A bond to O is broken or made if it passes that by 0.15 Å on both sides. Coordinates are in Å from the O, the vacant site, the H or the middle of two H.", "film's_making": "The film is modelled by 6 cubic and periodic cells of 154 atoms, with no surface and no hydrogen of their own. They're fully oxidised (In at +3, Sn at +4), so no cation dopes them, and they have no carriers. A learned potential cooled each from a melt, at 30 K/ps from 1,900 to 700 K, at no pressure. Its cations began mixed at random, and cells so small can't show whether they would separate. 1 more of this film's cells was dropped for beginning to crystallise. r²SCAN relaxed the cells to zero pressure, though a cube keeps a shear stress, mostly of 1 to 2 GPa, and aged them: it put a vacancy (neutral, and +2) or a proton at each O, or a hydride beside each metal atom, relaxed, undid that and relaxed again, and kept forms that were over 0.04 eV lower with no O–O or metal–metal bond. A wider search can still find lower ones. A sputtered or ALD film isn't made so, and its structure may differ.", "known_errors": "A random sample of defects was repeated, across some tens of amorphous oxides of In or Sn with various other cations. At the same structures, 34 r²SCAN levels differed in VASP by 0.03 eV, and 70 formation energies by 0.05 (root mean squares; 2 and 4% of the gap). From each method's conduction edge, 136 levels lay on average 0.53 eV higher in r²SCAN than in the RPA with G₀W₀'s edge, and 0.38 higher in HSE06 (20 and 14% of G₀W₀'s gap). DD-PBE0's and HISS's differed from the RPA's by 2 and 4% of it (root mean squares), though their gaps are 19 and 23% wider. None of those was a one-electron level, or that of a hydroxyl's own search. The following tests are of the same methods in amorphous In–Ga–Zn oxides, and not in this film. At 34 sites r²SCAN's search was repeated with twice the effort and another seed. Of their 60 forms, 49 kept their energy within 0.05 eV. Seven came out lower, by up to 0.4 eV (about 30% of r²SCAN's gap), and four higher, by up to 0.75. Forms in five compositions were relaxed again in cells eight times as large, in r²SCAN at the lower cutoff and with no new search. Some bare vacancies then gave their electrons to the band, and fell by 0.4 to 1.5 eV (30% of r²SCAN's gap or more), so the small cell can hold forms that a film wouldn't. They were all three neutral ones whose filled level lay within 0.3 eV of the conduction edge, three of 13 from there to 0.7, and seven of nine at +1 within 0.6, but none of 13 deeper forms. With electrons kept at the defect, 39 levels moved by 0.05 eV (root mean square; 4% of that gap), and 81 formation energies by 0.06, but 20 others, in which more than five atoms move over 0.5 Å, by 0.18 (15%). Those tests were made before starts that rearrange the film were added at −1. With about twice the starts, that form's energy then stayed within 0.05 eV at 11 of 16 sites, fell at two, by up to 0.7 eV (about half of r²SCAN's gap), and rose at three, by up to 0.5. In cells eight times as large, 20 forms with two electrons trapped beside one H were relaxed again too. Five of the nine whose filled level lay over r²SCAN's conduction edge or within 0.3 eV of it gave them to the band, but none of 11 deeper ones. With their electrons kept, their levels moved by 0.05 eV (root mean square; 3% of r²SCAN's gap).", "lab_check": "Nothing that this method gives for defects in this film has been checked against measurements. Against six measured amorphous oxides with Sn or Mg, HSE06's gaps were on average 31% too narrow, and HISS's and DD-PBE0's 12 and 15% off (root mean squares). What follows is of the same method in oxides of In, Ga and Zn alone. We found no measured thermodynamic level or formation energy of this defect in an amorphous film, so those and their trends with composition are unchecked. In crystalline ZnO, r²SCAN makes H on an O site a shallow donor, as is observed. Five of hydrogen's harmonic wavenumbers in crystalline ZnO and In₂O₃ were 5.3% from measured ones in r²SCAN (root mean square, with the stretches' anharmonicity taken out), which just misses our bar of 5%. This defect's two were 8% low and 5% high. HSE06's gap of amorphous InGaZnO₄ is 21% under measured ones, and DD-PBE0's and HISS's are 8 to 9% over.", "cell": {"atoms": "In28 Sn28 O98", "side_Å": 12.61, "film's_density_g/cm³": 6.7}, "site": "cell 3, site 137 (In2Sn2), an O that was chosen at random, apart from its cell's others", "that_O_in_the_perfect_film": {"its_metals_(and_how_many_O_each_has)": "Sn at 2.09 Å (6 O), In at 2.14 Å (6 O), Sn at 2.27 Å (6 O), In at 2.34 Å (5 O)", "Bader_charge_e": -1.31, "electron's_potential_energy_over_the_mean_at_O_eV": -0.14, "atoms_within_3.5_Å_xyz": "O 0.00 0.00 0.00; Sn -0.17 -2.08 -0.08; In -0.67 0.17 2.02; Sn 0.83 2.11 -0.01; In -2.12 0.41 -0.92; O -1.06 2.31 -0.77; O -1.97 -1.70 -1.08; O -2.59 0.43 1.19; O -1.34 -1.89 1.75; O 0.12 2.27 1.84; O 1.66 1.69 -1.75; O 0.90 -2.27 -1.79; O 2.96 -0.92 -0.14; O 1.18 -0.60 2.89; O 1.24 -2.80 1.17; O 2.75 1.72 0.74"}, "cell's_gap_eV": {"r²SCAN": 0.71, "HSE06": 1.7, "DD-PBE0": 2.42, "HISS": 2.7, "HSE06, relaxed": 1.74}, "calculated_static_permittivity_in_the_correction": 15.3, "charges": [{"charge": "+1", "starting_structures": "28", "hydrogen_is": "H on metal", "hydrogen": [{"nearest_O_Å": 2.734, "its_metals": "Sn at 1.88 Å (5 O), In at 2.01 Å (5 O)", "Bader_charge_e": -0.46}], "from_the_chosen_site_Å": 0.39, "film's_change": {"furthest_move": "In by 0.70 Å", "move_over_0.5_Å": "2 In", "bonds_broken": "1 Sn–O", "bonds_made": "1 In–O"}, "atoms_within_3.5_Å_xyz": "H 0.00 0.00 0.00; Sn -0.38 -1.83 -0.22; In -0.76 0.46 1.81; Sn 0.69 2.61 -0.19; O -1.54 -1.60 1.60; O 2.71 -0.60 -0.33; O -1.25 2.38 -0.82; O -2.16 -1.36 -1.20; O 0.67 -1.98 -1.96; O 1.04 -0.30 2.70; O 1.06 -2.52 1.01; O -2.68 0.76 1.12; O 0.01 2.52 1.66; O 1.45 1.99 -1.90; In -2.97 0.55 -0.92; In 2.63 -1.17 1.68; O 2.57 2.05 0.55", "H's_wavenumbers_cm⁻¹": [1271, 1072, 707], "formation_energy_eV": {"r²SCAN": 3.01, "HSE06": 2.94, "DD-PBE0": 3.26, "HISS": 3.58, "HSE06, relaxed": 2.97}, "of_which_the_images'_correction_in_r²SCAN_eV": 0.08, "a_lower_form_one_hop_away": {"hop": "from H on metal to a hydroxyl", "barrier_in_r²SCAN_eV": 1.34, "formation_energy_eV": {"r²SCAN": 2.43, "HSE06": 2.24, "DD-PBE0": 2.57, "HISS": 2.93}}, "to_add_for_a_free_energy_eV": {"for its H, against 0.05 bar of H₂": {"100 °C": 0.31}, "note": "Those two gases can't be in equilibrium together. In H₂, water sets a far lower potential for O, which wasn't calculated."}}, {"charge": "0", "starting_structures": "10, of which 7 gave electrons to the conduction band", "hydrogen_is": "H on metal", "hydrogen": [{"nearest_O_Å": 2.592, "its_metals": "In at 1.84 Å (4 O), Sn at 1.91 Å (5 O)", "Bader_charge_e": -0.43}], "trapped_electrons": {"of_the_highest_filled_level": "Sn with 5 O has 31% (and gains 0.64 e)"}, "from_the_chosen_site_Å": 0.56, "film's_change": {"furthest_move": "Sn by 2.88 Å", "move_over_0.5_Å": "2 Sn, 8 O and 3 In", "bonds_broken": "4 In–O and 4 Sn–O", "bonds_made": "7 In–O and 4 Sn–O"}, "trapped_electrons'_Kohn–Sham_level_eV": {"r²SCAN": -0.12, "HSE06": -0.64, "DD-PBE0": -1.32, "HISS": -1.26, "HSE06, relaxed": -0.58}, "formation_energy_eV": {"r²SCAN": 4.41, "HSE06": 4.45, "DD-PBE0": 4.47, "HISS": 5.03, "HSE06, relaxed": 4.44}}, {"charge": "−1", "starting_structures": "81, of which 49 gave electrons to the conduction band, 7 trapped their charge elsewhere in the film and 1 went to another place or bonding", "hydrogen_is": "H on metal", "hydrogen": [{"nearest_O_Å": 2.599, "its_metals": "In at 1.86 Å (4 O), Sn at 1.91 Å (5 O)", "Bader_charge_e": -0.44}], "trapped_electrons": {"of_the_highest_filled_level": "Sn with 4 O has 34% (and gains 1.10 e)"}, "from_the_chosen_site_Å": 0.6, "film's_change": {"furthest_move": "Sn by 2.77 Å", "move_over_0.5_Å": "2 Sn, 8 O and 3 In", "bonds_broken": "5 In–O and 4 Sn–O", "bonds_made": "8 In–O and 3 Sn–O"}, "atoms_within_3.5_Å_xyz": "H 0.00 0.00 0.00; In -0.69 1.51 0.85; Sn -0.60 -1.78 -0.31; O 2.49 -0.50 -0.53; O 0.88 -2.38 1.00; O -1.89 -1.70 1.32; O -1.44 2.23 -1.12; O 0.50 -1.99 -2.09; O -2.68 0.89 0.83; O -2.30 -1.33 -1.48; Sn -0.33 1.24 -2.91; In 2.66 -1.15 1.44; O 1.35 2.16 -2.06; O -0.76 1.15 3.00; In -3.26 0.52 -1.12", "H's_wavenumbers_cm⁻¹": [1508, 903, 630], "trapped_electrons'_Kohn–Sham_level_eV": {"r²SCAN": -0.33, "HSE06": -0.91, "DD-PBE0": -1.59, "HISS": -1.49, "HSE06, relaxed": -1.02}, "formation_energy_eV": {"r²SCAN": 4.37, "HSE06": 4.17, "DD-PBE0": 3.86, "HISS": 4.32, "HSE06, relaxed": 4.12}, "of_which_the_images'_correction_in_r²SCAN_eV": 0.05, "to_add_for_a_free_energy_eV": {"note": "Those two gases can't be in equilibrium together. In H₂, water sets a far lower potential for O, which wasn't calculated."}}], "level_(+1/−1)_from_the_conduction_edge_eV": {"r²SCAN": 0.68, "HSE06": 0.61, "DD-PBE0": 0.3, "HISS": 0.37, "HSE06, relaxed": 0.57}, "that_level_with_the_lower_forms_one_hop_away_eV": {"r²SCAN": 0.97, "HSE06": 0.96, "DD-PBE0": 0.65, "HISS": 0.69}, "stable_charge_at_the_conduction_edge,_before_any_hop": {"r²SCAN": "+1", "HSE06": "+1", "DD-PBE0": "+1", "HISS": "+1", "HSE06, relaxed": "+1"}, "those_methods_agree_on_it": true, "formation_energy_of_this_site's_vacancy_with_no_H,_before_any_settling_elsewhere,_by_charge_eV": {"+2": {"r²SCAN": 3.26, "HSE06": 3.41, "DD-PBE0": 4.05, "HISS": 4.65, "HSE06, relaxed": 3.47}, "0": {"r²SCAN": 3.57, "HSE06": 3.31, "DD-PBE0": 3.34, "HISS": 3.7, "HSE06, relaxed": 3.29}}, "energy_of_filling_it_from_H₂,_for_each_H,_with_electrons_at_the_conduction_edge_eV": {"from charge 0 to +1": {"r²SCAN": -0.56, "HSE06": -0.38, "DD-PBE0": -0.08, "HISS": -0.12, "HSE06, relaxed": -0.31}, "from charge +2 to +1": {"r²SCAN": -0.25, "HSE06": -0.47, "DD-PBE0": -0.79, "HISS": -1.07, "HSE06, relaxed": -0.5}}, "notes": ["At charge 0, in r²SCAN and relaxed HSE06, the highest filled level lies over the conduction edge or within 0.6 eV of it, so in a larger cell the band may take its electrons.", "At charge −1, the film doesn't go back once the defect is undone, but in r²SCAN stays 1.12 eV over where it began."], "note_on_the_runs": "A run of rough relaxations has up to four, with the time of all and the steps of the longest.", "run_times": ["rough r²SCAN relaxations of a search, in our DFT code, 49 runs (154 atoms): 69 to 2,467 s each on 4 vCPUs (AMD EPYC, AMD EPYC 9755, Intel Xeon).", "relaxations with a learned potential, and not DFT, 2 runs (154 atoms): 6 to 7 s each on one shared H100.", "r²SCAN relaxation and single point, in our DFT code, 5 runs (154 atoms): 156 to 380 s each on 8 vCPUs (AMD EPYC, AMD EPYC 9755, Intel Xeon).", "single points in HSE06, DD-PBE0, HISS, with the search for lower states, in our DFT code, 3 runs (154 atoms): 1,682 to 3,902 s each on 16 vCPUs (AMD EPYC, Intel Xeon).", "HSE06 relaxation and single point, in our DFT code, 3 runs (154 atoms): 1,172 to 1,609 s each on 16 vCPUs (AMD EPYC, Intel Xeon).", "r²SCAN force constants by finite differences, in our DFT code, 3 runs (154 atoms): 167 to 269 s each on 8 vCPUs (AMD EPYC, Intel Xeon).", "the molecule O₂ in each method, in our DFT code (2 atoms): 72 s on one H200.", "the molecule H₂ in each method, in our DFT code (2 atoms): 55 s on one H200.", "single points in HSE06, DD-PBE0, HISS, with the search for lower states, in our DFT code (154 atoms): 45 s on one H100.", "HSE06 relaxation and single point, in our DFT code (154 atoms): 21 s on one H100.", "single points in r²SCAN, HSE06, DD-PBE0, HISS, with the search for lower states, in our DFT code (154 atoms): 137 s on one H100.", "single points in HSE06, with the search for lower states, in our DFT code (154 atoms): 36 s on one H100."]}